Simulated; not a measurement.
{"formula": "KAuThSe3", "space_group": "Cmcm", "property": "effective masses", "method": {"name": "r²SCAN+rVV10 without spin–orbit coupling or phonons, as the bare bands' conductivity masses, averaged over each edge's carriers at 300 K", "program": "The DFT code and BoltzTraP2 26.3.1", "known_error": "We have no test on the bands of thorium, whose masses depend strongly on the functional."}, "notes": ["A carrier's mass is the harmonic mean over directions.", "The distance to the next band is the least at one k-point, among the states within 0.1 eV of the edge.", "In reality an actinide's 5f bands are much changed by spin–orbit coupling and by correlation, which are left out, so the figures for any edge that is made of them are only a rough guide.", "Coordinates of k are in the reciprocal axes of the conventional cell.", "The remaining notes are on the crystal's structure and ground state.", "The gap in r²SCAN+rVV10 is typically 20 to 30% too narrow, by our tests."], "caution": "Some of these results are doubtful; see the notes after them.", "structure": {"cell": {"a": 4.243, "b": 14.418, "c": 10.884}, "sites": [["K", "4c", 0, 0.2488, 0.25], ["Au", "4c", 0, 0.5382, 0.25], ["Th", "4a", 0, 0, 0], ["Se", "4c", 0, 0.9236, 0.25], ["Se", "8f", 0, 0.3643, 0.5506]], "relaxed_in": "r²SCAN+rVV10", "starting_structure": "a calculated one from the Open Quantum Materials Database"}, "values": {"electron_mass_mₑ": 0.36, "electron_masses_by_direction_mₑ": {"along a": 0.32, "along b": 0.36, "along c": 0.42}, "electron_density_of_states_mass_mₑ": 0.33, "effective_density_of_conduction_states_at_300_K_per_cm3": 4.9e+18, "conduction_bottom_at": "Γ", "distance_to_the_next_conduction_band_eV": 0.31, "hole_mass_mₑ": 0.85, "hole_masses_by_direction_mₑ": {"along a": 0.36, "along c": 1.4, "along b": 25}, "hole_density_of_states_mass_mₑ": 1.7, "effective_density_of_valence_states_at_300_K_per_cm3": 5.4e+19, "valence_top_at": "Γ", "distance_to_the_next_valence_band_eV": 0.18}, "ground_state": {"method": "r²SCAN+rVV10", "program": "dft", "energy_above_hull_meV_per_atom": 7, "magnetic_order": "none"}, "notes_on_the_results": {"notes": ["HSE06 puts the conduction bottom at zone-boundary point k = (0, 1, 0), so the electrons' masses may differ from these."]}, "run_times": {"this_property": ["r²SCAN+rVV10 single point with band energies, 6 runs (12 atoms, 48 k-points): from 5 s (bands at 42 k-points) to 32 s (bands at 320 k-points) on 16 vCPUs, summing to 90 s.", "BoltzTraP2, band interpolation and Boltzmann transport (12 atoms, 8 bands, 513 irreducible k-points): 10 s on 4 vCPUs (AMD EPYC).", "Together these used 25 vCPU-minutes."]}}